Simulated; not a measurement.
{"formula": "V2Pd9Au", "space_group": "P4/mmm", "property": "magnetic ground state among collinear orders", "method": {"name": "r²SCAN", "program": "dft", "known_error": "On metals of V to Ni other than oxides and halides in our tests, it told rightly whether a magnet has a net moment or is an antiferromagnet in 82 of 96, made strong magnets' net moments 14% too large on average, and gave moments to 13 of 22 that have no magnetic order. Its competing phases and elements may have used any of our builds. Put on one zero, their energies agreed within 0.13 meV per atom in nine of ten, but about one magnetic run in fifty ended in another state."}, "notes": ["The moments are spins alone, and a site's is that within a sphere whose radius is about 0.4 of its atom's shortest bond.", "The values with spin–orbit coupling rest on a further run, with no atom moved and the spins started along c. All the others leave it out.", "Plain r²SCAN's moments in the antiferromagnetic metals that we tested were about right where the measured ones are large, but 1 to 2 μB too high where those are about 2 μB or less. Plain r²SCAN also gives moments, small or large, to many metals that have no magnetic order."], "caution": "Some of these results are doubtful; see the notes after them.", "structure": {"cell": {"a": 3.886, "c": 11.806}, "sites": [["V", "2g", 0, 0, 0.33], ["Pd", "1c", 0.5, 0.5, 0], ["Pd", "2e", 0, 0.5, 0.5], ["Pd", "2h", 0.5, 0.5, 0.3392], ["Pd", "4i", 0, 0.5, 0.1776], ["Au", "1a", 0, 0, 0]], "relaxed_in": "r²SCAN", "starting_structure": "a calculated one from the Alexandria database"}, "values": {"magnetic_order": "antiferromagnetic", "kind_of_order_is_decided_in_this_method": true, "net_moment_μB_per_formula_unit": 0.0, "site_moments_μB": {"V": [1.57, -1.57]}, "with_spin_orbit": {"sizes_of_spin_moments_μB": {"V": 1.56}}, "without_it_on_the_same_k_points": {"sizes_of_spin_moments_μB": {"V": 1.56}}, "list_of_orders": [{"order": "the ground state's order (spins opposed in all of the V–V pairs at 3.89 Å, all at 4.01 Å and all at 7.79 Å)", "energy_meV_per_magnetic_atom": -41}, {"order": "spins opposed in all of the V–V pairs at 3.89 Å, all at 4.01 Å and none at 7.79 Å", "energy_meV_per_magnetic_atom": -34}, {"order": "spins opposed in all of the V–V pairs at 3.89 Å, none at 4.01 Å and all at 7.79 Å", "energy_meV_per_magnetic_atom": -26}, {"order": "spins opposed in all of the V–V pairs at 3.89 Å, none at 4.01 Å and none at 7.79 Å", "energy_meV_per_magnetic_atom": -22}, {"order": "parallel spins", "energy_meV_per_magnetic_atom": 0}]}, "ground_state": {"method": "r²SCAN", "program": "dft", "energy_above_hull_meV_per_atom": 0}, "notes_on_the_results": {"notes": ["By their coarse meshes of k-points, the list's energies can be several meV off.", "Spins are opposed in all of the V–V pairs at 3.89 Å and in all at 4.01 Å.", "This is the lowest state found from 13 collinear starts. The list's distances and energies, per V, are from rougher runs with fewer k-points, on the structure relaxed from parallel spins. With the full k-points, and relaxed only where that promised a gain, this state lies 42 meV per V below parallel spins. Relaxing this order promised next to no gain, so its structure is the one to which the parallel start relaxed. The list leaves out further states, from −20 up."]}}